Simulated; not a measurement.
{"formula": "Na3MoF6", "space_group": "P2_1/c", "property": "orbital make-up of the electronic states", "method": {"name": "r²SCAN+U (U = 2.7 eV on Mo), with Löwdin's projections of the states", "program": "our DFT code", "known_error": "In our tests on eleven compounds of Cr to Ni, VASP's U, which acts on other orbitals than our DFT code's, gave the d states 1 to 9 points more of the valence edge, in one made the lowest empty state another band's, and moved the d states' centre up by up to 0.4 eV and the anion's p down by up to 0.6 in the five where those were compared, while another choice of orbitals often changes a share by 10 to 60% of itself."}, "notes": ["Our DFT code projects the states on free atoms' orbitals, made orthogonal by Löwdin's method, and our own script averages over energy, so counts and shares are approximate.", "A shell's centre is the mean energy of the middle 80% of its filled states, over all its element's atoms, and its marks are the means around their 10% and 90% points. Its count includes its share of the bonds, so a formally empty shell has one too.", "What a shell has below the lowest energy that is counted, as in the 2s bands of N, O and F, is left out, so its count can be short.", "Energies are from the valence-band top, and states are counted down to −12 eV. A shell may have gaps between its marks, so its centre is a mean and needn't be a level. Weight in a distant band can pull a mark far out, and the centre too.", "The U lowers the filled states of the shell that it acts on and raises the empty ones, so these figures depend on its size.", "The shares of the highest filled and the lowest empty state are means over any states that are degenerate with them. Those within 0.3 eV can differ, since a flatter band nearby can outweigh that state.", "The remaining notes are on the crystal's structure and ground state.", "The gap in r²SCAN+U may be too narrow, but a U on Mo or W can also open a gap in a crystal that is really a metal.", "r²SCAN+U can choose the wrong magnetic order, or give one to a crystal that really has none."], "caution": "Some of these results are doubtful; see the notes after them.", "structure": {"cell": {"a": 5.575, "b": 5.822, "c": 9.706, "beta": 123.6}, "sites": [["Na", "2a", 0, 0, 0], ["Na", "4e", 0.2198, 0.061, 0.7396], ["Mo", "2d", 0.5, 0, 0.5], ["F", "4e", 0.1386, 0.1807, 0.4422], ["F", "4e", 0.2421, 0.7101, 0.4181], ["F", "4e", 0.3978, 0.0721, 0.2645]], "relaxed_in": "r²SCAN+U (U = 2.7 eV on Mo)", "starting_structure": "a calculated one from the Alexandria database"}, "values": {"filled_shells": {"Mo 4d": {"electrons_per_atom": 3.9, "centre_eV": -2.41, "lower_mark_eV": -5.6, "upper_mark_eV": 0.0}, "F 2p": {"electrons_per_atom": 5.7, "centre_eV": -4.14, "lower_mark_eV": -5.3, "upper_mark_eV": -3.3}}, "shares_within_0.3_eV_of_the_valence_band_top_percent": {"Mo 4d": 68, "F 2p": 29, "the rest": 3}, "shares_within_0.3_eV_of_the_conduction_band_bottom_percent": {"F 2p": 1, "Mo 4d": 1, "the rest": 98}, "shares_of_the_highest_filled_state_percent": {"Mo 4d": 67, "F 2p": 31, "the rest": 2}, "shares_of_the_lowest_empty_state_percent": {"the rest": 100}, "other_spins_edge_below_the_valence_band_top_eV": 3.18, "other_spins_edge_above_the_conduction_band_bottom_eV": 0.28, "top_and_bottom_have_opposite_spins": false}, "ground_state": {"method": "r²SCAN+U", "program": "our DFT code", "energy_above_hull_meV_per_atom": 0, "magnetic_order": "ferromagnetic", "kind_of_order_is_decided_in_this_method": false}, "notes_on_the_results": {"notes": ["The rest of the states lies in shells that aren't named, such as most elements' outer s, or in no orbital, as between the atoms. At the conduction-band bottom it is so large that the named shells are a poor description. Most metals' empty p shells aren't projected on, so their neighbours' counts and shares take in part of that weight.", "The remaining notes are on the crystal's structure and ground state.", "Learned potentials relaxed some other structures of this formula and put them higher, and DFT didn't calculate them, so one may still be lower.", "The magnetic order is undecided, since the lowest states are too close to rank with confidence.", "The gap depends on the order: in r²SCAN+U and on the same k-points, another state, with opposed spins and no net moment, has a gap that is 0.15 eV wider."]}, "run_times": {"this_property": ["Our DFT code, r²SCAN+U single point with density of states (20 atoms, 75 k-points, 700-point k-mesh for the density of states, spin-polarised): 58 s on 16 vCPUs (AMD EPYC)."]}}